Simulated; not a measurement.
{"formula": "Sr4CeTh3P8", "space_group": "R-3m", "property": "relaxed structure and formation energy", "method": {"name": "r²SCAN+rVV10", "program": "our DFT code", "known_error": "On compounds with a large volume per atom in our tests, it missed measured formation enthalpies by 0.06 eV per atom and volumes by 1.7% on average. Its competing phases and elements may have used any of our builds. Put on one zero, their energies agreed within 0.13 meV per atom in nine of ten, but about one magnetic run in fifty ended in another state."}, "notes": ["A learned potential took the relaxation's first steps, and DFT finished it. No distortion of lower symmetry was looked for, except any that an order of spins or orbitals brings, so the crystal may be unstable against one.", "The values with spin–orbit coupling rest on a further run, with no atom moved. All the others leave it out. In our tests on ThN and ThTe, the coupling raised the formation energy by 0.01 eV per atom in our DFT code, but by 0.06 and 0.03 in VASP.", "The hull is built from a list of measured and predicted phases of these elements, in the same method. Most of those were relaxed by a learned potential and then loosely by DFT, which in a few left the potential's cell as it was.", "In our tests the cohesive energies of Th to Cm missed by up to 1 eV per atom.", "A label such as Sr1 counts that element's sites, in the structure's order.", "Our list of phases has no other structure of this formula, so none was compared.", "r²SCAN leaves the 4f electron of trivalent Ce at the Fermi level, which can make an insulator a metal. A partly filled 4f shell has several states in r²SCAN, and a calculation can end in one that is up to 0.1 eV per atom above the lowest.", "Thorium has no stable isotope, so this crystal is radioactive."], "caution": "Some of these results are doubtful; see the notes after them.", "values": {"formation_energy_eV_per_atom": -1.594, "energy_above_hull_meV_per_atom": 1, "cohesive_energy_eV_per_atom": 5.32, "band_gap_eV": 0.79, "density_g_per_cm3": 5.47, "volume_Å3_per_atom": 27.23, "magnetic_order": "none", "formation_energy_with_spin_orbit_eV_per_atom": -1.597, "band_gap_with_spin_orbit_eV": 0.69, "dimensions_of_bonding": 3, "is_polar": false, "nearest_neighbours_Å": {"Ce–P": 2.88, "Th–P": 2.91, "Sr–P": 3.11}, "neighbours": {"Sr1": "6 P at 3.14 Å [SrP₆ octahedron, angles 86 to 94°]", "Sr2": "6 P at 3.11 Å [SrP₆ octahedron, angles 85 to 95°]", "Ce": "6 P at 2.88 Å [CeP₆ octahedron, angles 86 to 94°]", "Th": "6 P at 2.91 Å [ThP₆ octahedron, angles 85 to 95°]", "P1": "3 Th at 2.91 Å and 3 Sr at 3.11 Å", "P2": "1 Ce at 2.88 Å, 2 Th at 2.91 Å and 3 Sr (2 at 3.11 and 1 at 3.14 Å)"}, "lowest_mixture_of_other_formulas": [{"formula": "SrThP2", "space_group": "R-3m", "share_of_atoms": 0.75, "formation_energy_eV_per_atom": -1.625, "structure_is_from": "Alexandria"}, {"formula": "SrCeP2", "space_group": "R-3m", "share_of_atoms": 0.25, "formation_energy_eV_per_atom": -1.504, "structure_is_from": "Alexandria"}], "energy_above_that_mixture_meV_per_atom": 1}, "structure": {"cell": {"a": 8.484, "c": 20.965}, "sites": [["Sr", "3a", 0, 0, 0], ["Sr", "9e", 0.5, 0, 0], ["Ce", "3b", 0, 0, 0.5], ["Th", "9d", 0.5, 0, 0.5], ["P", "6c", 0, 0, 0.242], ["P", "18h", 0.165, 0.835, 0.5743]], "relaxed_in": "r²SCAN+rVV10", "before_relaxation": {"source": "a calculated one from the Alexandria database", "space_group": "R-3m", "cell": {"a": 8.508, "c": 21.029}, "sites": [["Sr", "3a", 0, 0, 0], ["Sr", "9e", 0.5, 0, 0], ["Ce", "3b", 0, 0, 0.5], ["Th", "9d", 0.5, 0, 0.5], ["P", "6c", 0, 0, 0.2416], ["P", "18h", 0.1653, 0.8347, 0.5738]]}}, "notes_on_the_results": {"notes": ["Through its 6 P, Sr1 shares edges with 6 Sr and 6 Th, and corners with 6 Ce. Through its 6 P, Sr2 shares edges with 6 Sr, 2 Ce and 4 Th, and corners with 6 Th. Through its 6 P, Ce shares edges with 6 Sr and 6 Th, and corners with 6 Sr. Through its 6 P, Th shares edges with 6 Sr, 2 Ce and 4 Th, and corners with 6 Sr.", "The formation energy is relative to fcc Sr (ferromagnetic in r²SCAN+rVV10, unlike the real metal; the moments lower that metal by about 8 meV per Sr atom), fcc Ce, fcc Th and black P (measured enthalpies usually start from red P or else from white P, which lies higher).", "No moments survive from a start with parallel spins.", "Whether the band gap is direct is left open, since the calculated cell is nearly 4 copies of a smaller one, whose bands it folds together.", "At its size, the gap in r²SCAN+rVV10 is typically 20 to 40% too narrow, by our tests, and can be under half the real one.", "Its Ce comes out tetravalent, with no moment, which is doubtful in a compound without N, O, F or Cl: in our tests Ce was trivalent in all 30 such compounds that had a gap and a measured structure, though most of their formulas ask for that. So the real crystal, if it exists, may have moments on Ce, and then a narrower gap or none, whatever the method's usual error."]}, "run_times": {"relaxation_and_ground_state": ["The learned potential PET-MAD, first guess at the structure, which DFT may not use (16 atoms): 13 s on 4 vCPUs (Intel Xeon).", "Our DFT code, r²SCAN+rVV10 single point, 3 runs (16 atoms): from 12 s (3×3×3 k-mesh) to 22 s (108 k-points) on 4 vCPUs (Intel Xeon), summing to 51 s.", "Our DFT code, r²SCAN+rVV10 single point (16 atoms, 128 k-points): 5 s on 16 vCPUs (AMD EPYC).", "Our DFT code, r²SCAN+rVV10 relaxation (16 atoms, 50 k-points, 4 steps): 6 s on 16 vCPUs (AMD EPYC).", "Our DFT code, r²SCAN+rVV10 single point with band energies, 3 runs (16 atoms, 4×4×4 k-mesh): from 4 s (bands at 14 k-points) to 18 s (bands at 51 k-points) on 16 vCPUs (AMD EPYC), summing to 26 s.", "Our DFT code, r²SCAN+rVV10+SOC single point with band energies (16 atoms, 3×3×3 k-mesh, bands at 7 k-points): 15 s on 16 vCPUs (Intel Xeon).", "Together these used 18 vCPU-minutes."]}}